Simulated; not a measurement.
{"material": "amorphous GeO₂", "defect": "Ni in place of Ge", "method": "These results are calculated by density functional theory, in the hybrid HSE06 unless a key names another functional. The film is modelled by 6 periodic cells, with no surface, which were chosen from 11 for a low energy and a wide gap. First the learned potential PET-MAD-S 1.6 quenched them from the melt at about 60 K/ps, with springs to keep hot anions from pairing. r²SCAN then aged each by keeping whichever of over 100 local disturbances lowered it, and r²SCAN+rVV10 relaxed it to zero stress. Plain r²SCAN then relaxed its atoms once more. Each site is a random Ge atom of a cell. The film only relaxes about the defect, and isn't melted or annealed with it, so an impurity that was there during growth may be bonded otherwise. Our plane-wave PAW DFT code relaxed each charge at fixed volume and spin, first in r²SCAN (500 eV) from distorted starts and from the neighbouring charges' structures, and then in HSE06 (450 eV) from the best of those, at the k-point (¼, ¼, ¼), with Γ too for the band edges. Spin–orbit coupling and zero-point motion are left out. Charged cells have Kumagai and Oba's correction, and vertical levels that of Gake et al., both in our own code, with the film's dielectric constants from perturbation theory in r²SCAN, at Γ in one to three of its cells.", "known_error": "In our tests, mostly on vacancies, H and main-group guests in oxides and nitrides, a site's thermodynamic level in HSE06 moved by 0.05 eV in VASP at the same structures (root mean square), by 0.2 in a cell four times as large, and by 0.2 with 60% more starts, which moved a mean of six sites by 0.1. Most hardly moved, and a few by 1 eV or more. Those starts moved HSE06's vertical levels by 0.4 eV, and formation energies in both HSE06 and r²SCAN by 0.2, apart from two sites in Si₃N₄. Where we compared them, HSE06's gaps of such cells lay from about 1.5 eV under measured ones (SiO₂ and AlN) to about 1 over (Nb₂O₅), so whether a level near an edge is in a real film's gap isn't settled.", "check_against_measurements": "In HSE06, eleven vertical levels in amorphous oxides were 0.9 eV from measured absorption, photoemission and detrapping energies (root mean square), which misses our bar of 0.6, though an absorption also has the attraction that these leave out. The error in a change was 1.2 eV, against 2.1 for predicting none. HSE06's thermodynamic levels in two silicate glasses failed against redox potentials in melts: under 80% of pairs were in order, and changes were worse than predicting none. A melt compensates each charge and these cells don't, and the errors follow the defect's charge, by about 1 eV for each unit.", "definitions": "A level is the Fermi level at which two relaxed charges are equal in energy, whatever barrier lies between them. A vertical level keeps the atoms of its first charge, and has no attraction between electron and hole. Each method's edges are its own highest filled and lowest empty levels of the same cell with nothing added. They can be tail states, and they and the film's own traps can lie on the miscoordinated atoms that a fast quench leaves. U is the level at which a charge gains an electron less that at which it loses one. It is given only at sites where every carrier is on or beside the defect, and the spin on the Ni changes in both steps with no bond between anions made or broken, so its mean needn't be the difference of the mean levels. A carrier counts as spread if under about half of it lies in a sphere of 15 atoms' volume. So small a cell can't hold a shallow, hydrogen-like state. A state with no unpaired electron is spin-restricted. Each method has its own state of each charge, which is the lowest that it found, except that one with a spread carrier has to be 0.7 eV lower to count, and one with a carrier trapped elsewhere 0.5 eV. Charges that weren't tried can be lower, as the film itself can trap further carriers. A bond is any contact within 0.45 Å of the covalent radii's sum that no third atom bridges at over 80°. Formation energies have the Fermi level at the method's own valence edge, and exchange atoms with fcc Ni and Ge. They leave out what the glass itself gained, where undoing the defect shows a gain. If the Ni held all the change, its formal valence would be the charge plus 4. An atom's spin or share is that in its Voronoi cell.", "charges_tried": ["+1", "0", "−1", "−2"], "charges_left_out_as_too_large_for_the_cell": ["−3"], "site": "5 of 6", "place_angstrom": [-0.16, 6.57, 2.27], "bonds_of_the_Ge_that_was_there_in_r2scan": "O at 1.75, O at 1.75, O at 1.76, O at 1.76 Å", "the_host_cells_atoms_by_number_of_bonds_in_r2scan": {"Ge": {"4": 36}, "O": {"2": 72}}, "structure_before_relaxing_made_from_the_r2scan_host": {"lattice_angstrom": [[12.326, -0.205, -0.277], [-0.206, 11.805, -0.128], [-0.279, -0.127, 11.4]], "positions_angstrom": {"Ge1": [4.34, 6.1, 3.84], "Ge2": [3.3, 0.14, 9.24], "Ge3": [2.19, 4.35, 8.9], "Ge4": [5.08, 2.06, 2.57], "Ge5": [4.16, 5.97, 7.0], "Ge6": [8.89, 7.92, 3.61], "Ge7": [11.45, 9.47, 8.55], "Ge8": [5.05, 1.23, 6.77], "Ge9": [4.36, 2.43, 10.8], "Ge10": [7.1, 5.72, 4.65], "Ge11": [1.97, 9.57, 7.82], "Ge12": [6.59, 3.94, 7.17], "Ge13": [1.63, 4.59, 3.51], "Ge14": [11.07, 9.94, 3.8], "Ge15": [8.91, 7.89, 9.43], "Ge16": [0.25, 2.47, 1.56], "Ge17": [8.96, 4.91, 8.85], "Ge18": [4.72, 11.15, 3.91], "Ge19": [4.97, 8.71, 7.75], "Ge20": [1.49, 6.27, 11.2], "Ge21": [6.52, 8.93, 5.05], "Ge22": [4.21, 7.78, 1.2], "Ge23": [-0.07, 11.8, -0.16], "Ge24": [9.91, 2.14, 8.42], "Ge25": [1.78, 11.07, 4.94], "Ge26": [0.57, 1.84, 8.25], "Ge27": [1.33, 9.04, 0.97], "Ge28": [6.85, 10.15, 9.62], "Ge29": [10.08, 4.5, 0.68], "Ge30": [7.22, 1.48, 10.13], "Ge31": [10.77, -0.15, 6.56], "Ge32": [2.85, 2.35, 4.96], "Ge33": [10.52, 0.23, 1.87], "Ge34": [8.05, 2.21, 1.78], "Ge35": [7.4, 8.48, 0.58], "O36": [3.23, 10.33, 4.32], "O37": [3.37, 3.57, 9.93], "O38": [3.03, 5.42, 2.92], "O39": [0.95, 1.52, 0.26], "O40": [9.11, 6.57, 8.31], "O41": [0.83, 5.72, 1.1], "O42": [0.9, 7.92, 10.92], "O43": [11.26, 3.22, 0.68], "O44": [4.82, 0.31, 2.57], "O45": [10.51, 10.1, 7.22], "O46": [8.13, 7.38, 10.91], "O47": [8.25, 8.95, 4.89], "O48": [11.92, 1.11, 2.44], "O49": [7.26, 4.5, 8.68], "O50": [7.61, 4.64, 5.91], "O51": [4.96, 4.43, 6.87], "O52": [0.27, 5.69, 3.72], "O53": [1.84, 3.76, 5.03], "O54": [7.19, -0.01, 9.24], "O55": [3.48, 6.52, 0.2], "O56": [4.59, 0.12, 8.04], "O57": [5.86, 2.55, 9.88], "O58": [3.05, 9.11, 1.33], "O59": [0.45, 8.76, 8.11], "O60": [2.81, 5.73, 8.04], "O61": [5.49, 0.42, 5.3], "O62": [8.57, 6.21, 3.86], "O63": [5.26, 9.51, 9.26], "O64": [1.95, 0.91, 4.52], "O65": [11.51, 1.82, 9.05], "O66": [6.77, 2.4, 2.94], "O67": [8.04, 8.41, 2.18], "O68": [6.19, 7.2, 5.11], "O69": [1.93, 1.17, 9.05], "O70": [0.47, 10.14, 4.3], "O71": [5.85, 9.59, 6.51], "O72": [3.6, 6.4, 5.4], "O73": [4.69, 7.49, 2.85], "O74": [10.52, 8.55, 9.69], "O75": [5.76, 5.04, 3.75], "O76": [10.76, 0.04, 0.12], "O77": [9.85, 3.79, 7.83], "O78": [0.74, 10.65, 0.89], "O79": [4.7, 2.92, 1.1], "O80": [6.48, 2.19, 7.13], "O81": [3.96, 0.72, 10.73], "O82": [5.35, 7.01, 7.78], "O83": [0.32, 8.25, 2.21], "O84": [8.77, 2.19, 9.74], "O85": [7.5, 10.12, -0.07], "O86": [5.73, 8.04, 0.39], "O87": [-0.04, 0.96, 6.87], "O88": [5.91, 9.89, 3.72], "O89": [9.18, 1.11, 2.51], "O90": [10.6, 8.24, 3.83], "O91": [9.54, 0.94, 7.18], "O92": [7.43, 1.29, 0.43], "O93": [7.95, 9.15, 8.67], "O94": [2.52, 10.31, 9.31], "O95": [3.27, 8.54, 7.31], "O96": [9.59, 4.95, 10.46], "O97": [1.19, 3.42, 7.83], "O98": [1.78, 10.89, 6.68], "O99": [1.07, 5.17, 9.96], "O100": [1.54, 3.29, 2.34], "O101": [10.51, 5.95, 1.6], "O102": [3.54, 2.09, 6.54], "O103": [10.4, 10.38, 2.26], "O104": [-0.26, 11.12, 9.6], "O105": [10.32, 11.2, 4.77], "O106": [8.61, 3.82, 1.36], "O107": [4.12, 2.75, 3.84], "Ni108": [-0.16, 6.57, 2.27]}}, "gap_in_hse06_ev": 5.19, "gap_in_r2scan_ev": 3.9, "levels": [{"charges": "+1/0", "above_valence_edge_in_hse06_ev": 1.72, "below_conduction_edge_in_hse06_ev": 3.47, "above_valence_edge_in_r2scan_ev": 0.23}, {"charges": "0/−1", "above_valence_edge_in_hse06_ev": 1.94, "below_conduction_edge_in_hse06_ev": 3.25, "above_valence_edge_in_r2scan_ev": 1.5, "notes_on_hse06": ["Here the spin changes on the atoms beside the Ni, and hardly on the Ni itself."]}, {"charges": "−1/−2", "above_valence_edge_in_hse06_ev": 4.13, "below_conduction_edge_in_hse06_ev": 1.07, "above_valence_edge_in_r2scan_ev": 3.58}], "vertical_levels": [{"from_charge": "+1", "to_charge": "0", "above_valence_edge_in_hse06_ev": 3.9, "below_conduction_edge_in_hse06_ev": 1.3}, {"from_charge": "0", "to_charge": "+1", "above_valence_edge_in_hse06_ev": -0.24, "below_conduction_edge_in_hse06_ev": 5.44, "notes_on_hse06": ["Here it lies within the valence band."]}, {"from_charge": "0", "to_charge": "−1", "above_valence_edge_in_hse06_ev": 3.53, "below_conduction_edge_in_hse06_ev": 1.66}, {"from_charge": "−1", "to_charge": "0", "above_valence_edge_in_hse06_ev": 0.81, "below_conduction_edge_in_hse06_ev": 4.38}, {"from_charge": "−1", "to_charge": "−2", "above_valence_edge_in_hse06_ev": 5.59, "below_conduction_edge_in_hse06_ev": -0.4, "notes_on_hse06": ["Here it lies within the conduction band."]}, {"from_charge": "−2", "to_charge": "−1", "above_valence_edge_in_hse06_ev": 2.85, "below_conduction_edge_in_hse06_ev": 2.34}], "states_in_hse06": [{"charge": "+1", "unpaired_electrons": 3, "carriers": "on or beside the defect", "lowest_of_the_charges_tried_at_fermi_levels": "below 1.72 eV", "formation_energy_in_r2scan_ev": 4.14, "correction_included_in_hse06_ev": 0.3, "bonds_of_the_added_Ni": "O at 1.82, O at 1.99, O at 2.10, O at 2.23 Å", "new_bonds_between_anions": ["O52–O101 at 1.31 Å"], "atoms_with_most_spin": [{"atom": "Ni108", "spin": 1.76}, {"atom": "O52", "spin": 0.65, "from_the_added_atom_angstrom": 2.0, "bonds": "O at 1.31, Ni at 1.99 Å"}, {"atom": "O101", "spin": 0.38, "from_the_added_atom_angstrom": 2.3, "bonds": "O at 1.31, Ge at 1.92 Å"}], "other_minima": [{"uncorrected_energy_over_this_in_hse06_ev": 1.01, "unpaired_electrons": 5}, {"uncorrected_energy_over_this_in_hse06_ev": 1.04, "unpaired_electrons": 3}, {"uncorrected_energy_over_this_in_hse06_ev": 1.12, "unpaired_electrons": 3}, {"uncorrected_energy_over_this_in_hse06_ev": 1.2, "unpaired_electrons": 1}], "unpaired_electrons_tried_in_either_method": [1, 3, 5], "starts": {"HSE06": 10, "r²SCAN": 22}, "largest_force_ev_per_angstrom": 0.027, "relaxed_positions_of_atoms_that_moved_over_0.15_angstrom": {"Ge1": [4.46, 6.11, 3.94], "Ge3": [2.1, 4.45, 9.15], "Ge5": [4.0, 5.96, 7.1], "Ge7": [11.45, 9.45, 8.35], "Ge8": [4.83, 1.36, 6.67], "Ge10": [7.19, 5.82, 4.77], "Ge13": [1.98, 4.49, 2.83], "Ge14": [11.22, 10.0, 3.89], "Ge16": [0.35, 2.51, 1.14], "Ge17": [8.8, 4.89, 8.82], "Ge20": [1.51, 6.18, 11.73], "Ge22": [4.34, 7.78, 1.3], "Ge23": [-0.01, 11.65, -0.3], "Ge27": [1.58, 9.13, 1.18], "Ge29": [10.03, 4.17, 0.47], "Ge32": [2.67, 2.34, 4.73], "Ge33": [10.71, 0.23, 1.82], "Ge34": [8.07, 1.89, 1.85], "O36": [3.13, 10.32, 4.09], "O38": [3.53, 5.14, 2.84], "O39": [0.96, 1.4, -0.03], "O41": [1.08, 5.83, 1.98], "O42": [0.77, 7.73, 11.45], "O43": [11.56, 3.47, 0.19], "O46": [8.33, 7.46, 10.99], "O48": [11.83, 1.53, 2.19], "O50": [7.58, 4.76, 6.07], "O51": [4.8, 4.43, 6.96], "O52": [-1.34, 5.58, 2.99], "O53": [1.61, 3.72, 4.38], "O55": [3.52, 6.48, 0.44], "O56": [4.56, 0.41, 8.1], "O58": [3.34, 9.2, 1.12], "O59": [0.5, 8.84, 7.93], "O60": [2.67, 5.79, 8.2], "O61": [5.21, 0.37, 5.3], "O64": [1.8, 0.85, 4.42], "O66": [6.81, 2.23, 2.98], "O67": [8.28, 8.59, 2.18], "O69": [1.9, 1.25, 8.9], "O70": [0.4, 10.09, 4.96], "O73": [4.53, 7.59, 3.03], "O74": [10.6, 8.48, 9.5], "O75": [5.91, 5.11, 3.84], "O76": [10.86, -0.09, 0.09], "O78": [1.0, 10.67, 0.68], "O79": [4.86, 2.93, 1.08], "O80": [6.32, 2.26, 6.91], "O81": [3.82, 0.8, 10.75], "O83": [0.88, 8.66, 2.69], "O86": [5.94, 7.75, 0.62], "O89": [9.17, 0.69, 2.46], "O96": [9.23, 4.93, 10.52], "O97": [1.02, 3.6, 8.07], "O98": [2.15, 11.01, 6.68], "O99": [1.11, 5.07, 10.48], "O100": [1.83, 3.24, 1.64], "O101": [10.51, 5.69, 1.54], "O102": [3.31, 2.21, 6.34], "O103": [11.06, 10.5, 2.25], "O104": [-0.28, 11.07, 9.44], "O106": [8.89, 3.4, 1.49], "O107": [4.06, 2.62, 3.72], "Ni108": [-0.22, 7.22, 2.87]}}, {"charge": "0", "unpaired_electrons": 2, "carriers": "on or beside the defect", "lowest_of_the_charges_tried_at_fermi_levels": "above 1.72 eV and below 1.94 eV", "formation_energy_in_r2scan_ev": 4.37, "bonds_of_the_added_Ni": "O at 1.79, O at 1.80, O at 1.84, O at 1.90 Å", "atoms_with_most_spin": [{"atom": "Ni108", "spin": 2.07}, {"atom": "O41", "spin": -0.51, "from_the_added_atom_angstrom": 1.9, "bonds": "Ge at 1.77, Ni at 1.90 Å"}, {"atom": "O52", "spin": 0.34, "from_the_added_atom_angstrom": 1.8, "bonds": "Ge at 1.74, Ni at 1.79 Å"}, {"atom": "O101", "spin": 0.28, "from_the_added_atom_angstrom": 1.8, "bonds": "Ge at 1.75, Ni at 1.80 Å"}], "other_minima": [{"uncorrected_energy_over_this_in_hse06_ev": 0.08, "unpaired_electrons": 4}, {"uncorrected_energy_over_this_in_hse06_ev": 0.37, "unpaired_electrons": 0}, {"uncorrected_energy_over_this_in_hse06_ev": 0.62, "unpaired_electrons": 2}, {"uncorrected_energy_over_this_in_hse06_ev": 2.52, "unpaired_electrons": 4, "carriers": "some trapped elsewhere in the film"}], "unpaired_electrons_tried_in_either_method": [0, 2, 4], "starts": {"HSE06": 5, "r²SCAN": 23}, "largest_force_ev_per_angstrom": 0.035, "relaxed_positions_of_atoms_that_moved_over_0.15_angstrom": {"Ge27": [1.52, 9.14, 0.91], "O41": [0.76, 6.03, 1.27], "O42": [1.03, 8.02, 10.87], "O43": [11.3, 3.36, 0.52], "O48": [11.86, 1.27, 2.42], "O52": [0.18, 5.69, 3.87], "O53": [1.73, 3.64, 4.96], "O58": [3.25, 9.24, 1.19], "O73": [4.56, 7.55, 2.94], "O83": [0.72, 8.19, 2.18], "O86": [5.83, 7.87, 0.49], "O90": [10.65, 8.16, 3.7], "O99": [1.08, 5.14, 10.18], "O100": [1.45, 3.46, 2.21], "O101": [10.37, 5.97, 1.66], "Ni108": [-0.39, 6.79, 2.58]}}, {"charge": "−1", "unpaired_electrons": 3, "carriers": "on or beside the defect", "lowest_of_the_charges_tried_at_fermi_levels": "above 1.94 eV and below 4.13 eV", "formation_energy_in_r2scan_ev": 5.87, "correction_included_in_hse06_ev": 0.29, "bonds_of_the_added_Ni": "O at 1.80, O at 1.82, O at 1.82, O at 1.93 Å", "atoms_with_most_spin": [{"atom": "Ni108", "spin": 2.1}, {"atom": "O52", "spin": 0.32, "from_the_added_atom_angstrom": 1.8, "bonds": "Ge at 1.75, Ni at 1.80 Å"}, {"atom": "O101", "spin": 0.2, "from_the_added_atom_angstrom": 1.8, "bonds": "Ge at 1.72, Ni at 1.82 Å"}, {"atom": "O83", "spin": 0.2, "from_the_added_atom_angstrom": 1.8, "bonds": "Ge at 1.73, Ni at 1.82 Å"}], "unpaired_electrons_tried_in_either_method": [1, 3], "starts": {"HSE06": 1, "r²SCAN": 12}, "largest_force_ev_per_angstrom": 0.036, "relaxed_positions_of_atoms_that_moved_over_0.15_angstrom": {"Ge13": [1.52, 4.7, 3.34], "Ge20": [1.47, 6.15, 11.52], "O41": [0.89, 5.72, 1.51], "O42": [0.91, 7.77, 11.07], "O51": [4.87, 4.43, 7.01], "O52": [0.24, 5.73, 3.93], "O53": [1.8, 3.78, 4.88], "O55": [3.49, 6.44, 0.34], "O60": [2.72, 5.77, 8.16], "O70": [0.47, 10.1, 4.48], "O78": [0.88, 10.66, 0.75], "O83": [0.42, 8.42, 2.32], "O86": [5.79, 7.89, 0.49], "O99": [1.09, 5.02, 10.25], "Ni108": [-0.32, 6.78, 2.57]}}, {"charge": "−2", "unpaired_electrons": 2, "carriers": "on or beside the defect", "lowest_of_the_charges_tried_at_fermi_levels": "above 4.13 eV", "formation_energy_in_r2scan_ev": 9.45, "correction_included_in_hse06_ev": 1.07, "bonds_of_the_added_Ni": "O at 1.92, O at 1.94, O at 1.97, O at 2.14, O at 2.24 Å", "atoms_with_most_spin": [{"atom": "Ni108", "spin": 1.76}], "unpaired_electrons_tried_in_either_method": [0, 2], "starts": {"HSE06": 1, "r²SCAN": 10}, "largest_force_ev_per_angstrom": 0.046, "relaxed_positions_of_atoms_that_moved_over_0.15_angstrom": {"Ge3": [2.11, 4.44, 9.15], "Ge5": [4.06, 5.94, 7.14], "Ge7": [11.42, 9.58, 8.44], "Ge13": [1.4, 4.72, 3.42], "Ge14": [11.49, 9.69, 3.45], "Ge20": [1.39, 6.28, 11.64], "Ge22": [4.19, 7.82, 1.34], "Ge24": [9.87, 2.09, 8.11], "Ge25": [1.91, 11.05, 5.01], "Ge27": [1.35, 9.23, 1.14], "Ge31": [10.92, -0.15, 6.21], "Ge32": [2.81, 2.35, 4.82], "O38": [3.02, 5.31, 3.03], "O39": [0.86, 1.68, 0.11], "O41": [0.85, 5.9, 1.64], "O42": [0.81, 7.92, 11.27], "O45": [10.51, 10.24, 7.12], "O51": [4.86, 4.4, 7.07], "O52": [0.09, 5.6, 4.05], "O53": [1.78, 3.69, 4.9], "O55": [3.43, 6.57, 0.38], "O56": [4.62, 0.26, 8.1], "O60": [2.73, 5.78, 8.23], "O64": [2.05, 0.81, 4.4], "O65": [11.43, 1.77, 8.83], "O66": [6.85, 2.28, 2.89], "O70": [0.56, 10.02, 4.8], "O73": [4.57, 7.52, 3.02], "O77": [9.79, 3.8, 7.69], "O78": [0.97, 10.87, 0.71], "O83": [0.33, 8.86, 2.51], "O84": [8.72, 2.09, 9.43], "O86": [5.76, 7.97, 0.56], "O87": [0.09, 1.0, 6.72], "O90": [10.67, 8.1, 3.71], "O91": [9.67, 1.0, 6.75], "O92": [7.57, 1.22, 0.34], "O96": [9.63, 4.8, 10.42], "O97": [1.13, 3.54, 8.01], "O98": [2.06, 10.99, 6.76], "O99": [1.06, 5.17, 10.33], "O101": [10.27, 6.02, 1.6], "O103": [10.56, 10.29, 2.09], "O105": [10.6, 11.05, 4.47], "Ni108": [-0.46, 6.89, 2.74]}}]}